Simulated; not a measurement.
{"formula": "La2Rh3CuSn4", "space_group": "P-4m2", "property": "Bader charges", "method": {"name": "r²SCAN, with Bader's analysis of the density", "program": "our DFT code", "known_error": "In our tests on over 100 crystals, our DFT code's and VASP's mean charges of an element differed by 0.01 e in the median, and by about 0.3 e at most, in perchlorates, where our DFT code's match a calculation with all the electrons."}, "notes": ["Sites are numbered by element in the order of the structure's list, and are given only where an element's atoms differ by 0.05 e or more.", "A Bader charge is not an oxidation state: in a salt it's usually smaller, and in an alloy it also counts how the atoms share the space.", "Our own script averages the atoms' charges, and gives any maximum of the density on a bond between two like atoms of a non-metal or metalloid to those atoms.", "Electrons between the atoms, as in an electride, count as an atom's unless the density has a maximum there.", "The values leave out spin–orbit coupling."], "structure": {"cell": {"a": 4.593, "c": 10.378}, "sites": [["La", "2g", 0, 0.5, 0.2429], ["Rh", "1a", 0, 0, 0], ["Rh", "2g", 0, 0.5, 0.6271], ["Cu", "1b", 0.5, 0.5, 0], ["Sn", "1c", 0.5, 0.5, 0.5], ["Sn", "1d", 0, 0, 0.5], ["Sn", "2g", 0, 0.5, 0.8755]], "relaxed_in": "r²SCAN", "starting_structure": "a calculated one from the Alexandria database"}, "values": {"mean_charges_e": {"La": 1.59, "Rh": -1.09, "Cu": -0.31, "Sn": 0.1}, "charges_of_unlike_sites_e": {"Rh1": -0.97, "Rh2": -1.16, "Sn1": 0.23, "Sn2": 0.22, "Sn3": -0.02}, "mean_basin_volumes_Å3": {"La": 22.9, "Rh": 22.9, "Cu": 16.7, "Sn": 21.9}}, "ground_state": {"method": "r²SCAN", "program": "our DFT code", "energy_above_hull_meV_per_atom": 27, "magnetic_order": "none"}, "run_times": {"this_property": ["Our DFT code, r²SCAN single point with Bader charges (10 atoms, 384 k-points): 51 s on 4 vCPUs (AMD EPYC)."]}}